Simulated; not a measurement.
{"formula": "MgZnSn2As4", "space_group": "I-4", "property": "Raman spectrum", "method": {"name": "harmonic modes at Γ, from force constants by displacements in r²SCAN+rVV10, and Born charges and Raman tensors by perturbation theory in r²SCAN, with Placzek's formula for a powder's areas at 532 nm and 300 K, off resonance", "program": "The DFT code, with our own scripts for the modes, their symmetries and their areas", "known_error": "In our tests on 40 insulators, half of 110 measured Raman lines were met within 1.4%, and nine in ten within 7%."}, "notes": ["Strongest means of largest area. Widths aren't calculated, and a narrow line may stand taller.", "Only a few kinds of bond are examined in naming a mode's motion, so it may also stretch others.", "The values leave out spin–orbit coupling."], "caution": "Some of these results are doubtful; see the notes after them.", "values": {"lines_allowed_by_symmetry": 15, "strongest_line_cm-1": null, "strongest_line_percent_of_area": null, "strongest_line_efficiency_1e-9_per_cm_per_sr": null, "total_efficiency_1e-9_per_cm_per_sr": null, "lines": [{"frequency_cm-1": 63, "symmetry": "E", "area_percent_of_strongest": null, "kinetic_energy_and_motion": "As 43%, Sn 35%, Zn 16%"}, {"frequency_cm-1": 78, "symmetry": "B", "area_percent_of_strongest": null, "kinetic_energy_and_motion": "Zn 36%, Sn 33%, As 30%"}, {"frequency_cm-1": 91, "symmetry": "E", "area_percent_of_strongest": null, "kinetic_energy_and_motion": "As 46%, Sn 32%, Zn 16%"}, {"frequency_cm-1": 94, "symmetry": "B", "area_percent_of_strongest": null, "kinetic_energy_and_motion": "As 46%, Sn 38%, Mg 16%"}, {"frequency_cm-1": 179, "symmetry": "A", "area_percent_of_strongest": null, "kinetic_energy_and_motion": "As 100%"}, {"frequency_cm-1": 180, "symmetry": "E", "area_percent_of_strongest": null, "kinetic_energy_and_motion": "Zn 41%, Sn 32%, As 18%; stretches Zn–As"}, {"frequency_cm-1": 182, "symmetry": "A", "area_percent_of_strongest": null, "kinetic_energy_and_motion": "As 100%"}, {"frequency_cm-1": 198, "symmetry": "A", "area_percent_of_strongest": null, "kinetic_energy_and_motion": "As 100%"}, {"frequency_cm-1": 199, "symmetry": "B", "area_percent_of_strongest": null, "kinetic_energy_and_motion": "Sn 48%, Zn 31%, As 17%"}, {"frequency_cm-1": 221, "symmetry": "E", "area_percent_of_strongest": null, "kinetic_energy_and_motion": "As 60%, Sn 28%"}, {"frequency_cm-1": 226, "symmetry": "E", "area_percent_of_strongest": null, "kinetic_energy_and_motion": "As 61%, Sn 35%"}, {"frequency_cm-1": 227, "symmetry": "B", "area_percent_of_strongest": null, "kinetic_energy_and_motion": "As 72%, Sn 19%"}, {"frequency_cm-1": 230, "symmetry": "B", "area_percent_of_strongest": null, "kinetic_energy_and_motion": "As 62%, Sn 24%"}, {"frequency_cm-1": 294, "symmetry": "E", "area_percent_of_strongest": null, "kinetic_energy_and_motion": "Mg 75%, As 24%; stretches Mg–As"}, {"frequency_cm-1": 311, "symmetry": "B", "area_percent_of_strongest": null, "kinetic_energy_and_motion": "Mg 75%, As 25%; stretches Mg–As"}], "optical_modes_by_where_symmetry_allows_them": {"Raman": "3A", "Raman and infrared": "6B + 6E"}, "mean_electronic_permittivity": 11.55}, "structure": {"cell": {"a": 5.942, "c": 11.848}, "sites": [["Mg", "2a", 0, 0, 0], ["Zn", "2c", 0, 0.5, 0.25], ["Sn", "2b", 0, 0, 0.5], ["Sn", "2d", 0, 0.5, 0.75], ["As", "8g", 0.2376, 0.2593, 0.1288]], "relaxed_in": "r²SCAN+rVV10", "starting_structure": "a calculated one from the Open Quantum Materials Database"}, "ground_state": {"method": "r²SCAN+rVV10", "program": "dft", "energy_above_hull_meV_per_atom": 8, "magnetic_order": "none"}, "notes_on_the_results": {"notes": ["In r²SCAN+rVV10 the least direct gap is only 0.63 eV, under our limit of 0.7 eV, below which a response of third order depends strongly on the gap, and may not be converged. So the lines' areas are unsettled, and nothing that rests on them counts as a value.", "By the unsettled areas, the line of largest area, at 179 cm⁻¹ and of symmetry A, has an efficiency of 5828 × 10⁻⁹ per cm and steradian, and 20% of the area of all the transverse lines. Together, they have 28886 × 10⁻⁹ per cm and steradian.", "The line at 182 cm⁻¹ is 84% as strong as the strongest, so a small error could make them change places.", "In the vibration at 179 cm⁻¹, with the largest move of an atom taken as 0.1 Å, the first-order changes of length include +0.08 Å for Zn–As (2.47 Å long), −0.05 Å for Mg–As (2.59 Å long) and −0.06 to +0.02 Å for Sn–As (2.61 to 2.62 Å long).", "For the three strongest lines by the unsettled areas, the sites with at least 15% of the kinetic energy are: As (100%) in the A line at 179 cm⁻¹; As (100%) in the A line at 182 cm⁻¹; As (46%), Sn2 (20%) and Zn (16%) in the E line at 91 cm⁻¹. An element's sites are numbered in the structure's order.", "With a least direct gap of only 0.63 eV in r²SCAN+rVV10, the Raman strengths are rough, and in our test a gap of 1.2 eV gave ZnO the wrong strongest line. They grow fast as a gap narrows, so any error in the gap shows in them, and a laser of 2.33 eV that is near the real gap, or above it, gives other strengths, by resonance.", "Polar modes are given at their transverse frequencies, with only the Raman area that is scattered within about 15 cm⁻¹ of those. Their longitudinal and oblique waves scatter at other frequencies, up to 319 cm⁻¹, and are left out of the lines, the total and the shares.", "A separate calculation of its harmonic spectrum, by frozen waves, found no imaginary mode at its own wavevectors.", "The remaining notes are on the crystal's structure and ground state.", "At its size, the gap in r²SCAN+rVV10 is typically 20 to 40% too narrow, by our tests, and can be under half the real one."]}, "run_times": {"this_property": ["r²SCAN+rVV10 finite-difference Γ-point phonons with their ground state (8 atoms, 200 k-points): 2.2 min on 16 vCPUs (AMD EPYC).", "r²SCAN DFPT permittivity and Born charges with their ground state (8 atoms, 200 k-points, further k-points of its own for the field's response): 70 s on 16 vCPUs (AMD EPYC).", "r²SCAN DFPT Raman tensors and χ⁽²⁾ with their ground state (8 atoms, 4×4×4 k-mesh, 9×9×9 k-mesh for the density and further k-points of its own for the field's response): 14 min on 16 vCPUs (AMD EPYC).", "Together these used 4.7 vCPU-hours."]}}